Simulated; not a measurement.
{"fragment": "Si(CH3)2(OC(CH3)(CHC(CH3)(O)))", "formula": "SiC7H13O2", "face": "Cu(111)", "about": "Part of a network of reactions for the thermal atomic layer deposition of Cu on itself. The slab was cut from the crystal at rev-vdW-DF2's lattice (a = 3.608 Å), and is 6.2 Å thick, with its lowest 50% of atoms held. In rev-vdW-DF2's tests of this slab with Cl, CO and an adatom, a finer k-mesh than the energies' moved an energy of adsorption by up to 0.02 eV (1.4%), a wider cell (where the site was the same) by 0.03 eV (2.2%), and more held layers by 0.04 eV (3.0%), where the percentages are of those energies' mean size.", "method": "Plane-wave PAW DFT. rev-vdW-DF2 made the structures and vibrations, from starts that learned potentials proposed, and r²SCAN+rVV10, optB88-vdW and RPBE are single points on those structures. optB88-vdW is close kin to rev-vdW-DF2, so their agreement shows little, and RPBE has no dispersion, so it binds large fragments too weakly. A star marks what is adsorbed. Each fragment is alone in its cell on a clean face, where a film that grows is crowded and rough. Energies are electronic, with no zero-point energy unless they say so. The slab is Cu100, with its lowest 50 atoms held, in a cell of 1.41 nm² by 25 Å, with a dipole correction. Its k-mesh is 2×2 shifted for structures and 3×3 shifted for energies, which are extrapolated from a Gaussian smearing of 0.2 eV. Each energy had a search for lower electronic states. rev-vdW-DF2's also tested for a magnet, and the other methods have spin only where it found one. Free molecules and solids were relaxed in rev-vdW-DF2 too, in cells and meshes of their own, and each method has one cutoff for them and the slab. Atoms count as bonded within 1.22 times the sum of their covalent radii plus 0.1 Å, and hollows of different stacking aren't told apart. Wavenumbers are with the slab held still, so by the reduced mass the stretch of a bond to one of its atoms is too low, by up to about half where that atom is much the lighter.", "search": "The learned potential PET-MAD relaxed 112 starts, which were made by docking it at random sites. It then tried 96 changes to the lowest. Another learned potential relaxed 144 more starts. DFT relaxed 4 of the proposed structures.", "known_errors": ["Against 9 binding energies of H, O and small molecules on Ru, Rh and Ir, derived from measurements, the mean absolute error was 0.33 eV (29% of the mean size) in rev-vdW-DF2, 0.49 (43%) in r²SCAN+rVV10, 0.33 (29%) in optB88-vdW and 0.29 (25%) in RPBE. In rev-vdW-DF2, all of them were too strong. RPBE's error is mostly that of NH₃ and two alkanes, which it binds too weakly or not at all. In rev-vdW-DF2, 7 differences between them of over 0.2 eV (0.61 on average) were 25% off, and 100% had the right sign. So rev-vdW-DF2 missed our pass mark (0.2 eV and 25%, with differences under 50% off and 85% right in sign). Trends between faces are barely tested. No measured case had a halogen, a precursor or a large ligand, or was on Mo or a compound.", "A random 75 early fragments were searched again, about three times as hard and from another seed. In rev-vdW-DF2 that found a state over 0.1 eV lower (3% of a mean formation energy) in 6 of them, by at most 0.8 eV. The larger ones among them had had about 50 to 65 starts on PET-MAD, where later ones have 112."], "first_starts_that_became_something_else_on_PET-MAD": {"[CH3][C]([O])[CH]1[C]2([CH3])[O][Si]12([CH3])[CH3]*": 2}, "formation_energy_eV": {"reaction": "7 CH4(g) + 2 H2O(g) + SiH4(g) → Si(CH3)2(OC(CH3)(CHC(CH3)(O)))* + 11.5 H2(g)", "rev-vdW-DF2": 4.44, "r²SCAN+rVV10": 4.73, "optB88-vdW": 4.17, "RPBE": 7.43, "range": "3.26 eV, 63% of their mean size (0.56 eV without RPBE)", "signs": "agree"}, "in_rev-vdW-DF2": {"bonded": "O to 1 Cu; Si to 2 Cu", "bonds_to_the_slab_Å": {"O6–Cu(s)": [2.06], "Si15–Cu(s)": [2.38, 2.75]}, "own_bonds_Å": {"C1–C5": 1.5, "C5–O6": 1.26, "C5–C7": 1.44, "C7–C9": 1.39, "C9–C10": 1.5, "C9–O14": 1.32, "O14–Si15": 1.75, "Si15–C16": 1.9, "Si15–C20": 1.89}, "bader_charge_e": -0.07, "bader_charges_e": {"C1": 0.0, "C5": 0.84, "O6": -1.12, "C7": -0.1, "C9": 0.64, "C10": 0.02, "O14": -1.34, "Si15": 2.08, "C16": -0.69, "C20": -0.7}, "work_function_eV": {"clean": 5.04, "with_it": 4.1}, "d_band_centre_of_the_bonded_atoms_when_clean_eV": -2.45, "largest_move_of_a_slab_atom_Å": 0.12, "wavenumbers_cm-1": "22 34 38 67 77 87 109 127 146 150 161 172 182 199 205 218 225 250 289 336 421 461 528 541 593 623 658 663 718 743 764 772 800 832 913 992 994 1006 1018 1218 1228 1229 1300 1321 1336 1357 1382 1389 1394 1395 1407 1409 1432 1433 1490 1518 2917 2918 2925 2942 2993 2998 3007 3014 3014 3020 3022 3058 3063", "poses_and_their_eV_above_it_on_the_structures_mesh": [["O to 1 Cu; Si to 1 Cu", 0.0], ["O to 1 Cu; Si to 2 Cu", 0.0], ["O to 1 Cu; Si to 2 Cu", 0.03]], "structure_Å": "C1 0.00 0.00 3.81; H2 0.27 0.60 4.69; H3 -0.51 -0.92 4.11; H4 0.93 -0.30 3.29; C5 -0.88 0.73 2.83; O6 -1.67 0.02 2.15; C7 -0.87 2.16 2.66; H8 -1.80 2.55 2.23; C9 0.08 3.09 3.06; C10 1.45 2.78 3.57; H11 1.47 2.82 4.68; H12 2.14 3.55 3.21; H13 1.81 1.79 3.25; O14 -0.12 4.39 2.94; Si15 -1.40 5.37 2.26; C16 -2.97 4.88 3.21; H17 -2.73 4.78 4.28; H18 -3.70 5.70 3.09; H19 -3.45 3.96 2.86; C20 -0.87 7.00 3.06; H21 -1.61 7.79 2.87; H22 0.11 7.35 2.73; H23 -0.83 6.83 4.15; Cu(s) -2.00 0.21 0.12; Cu(s) -1.95 4.67 0.05; Cu(s) -0.71 6.82 0.03"}, "run_times": ["a search for a fragment's poses with the learned potential PET-MAD (123 atoms): 907 s on 16 vCPUs (AMD EPYC).", "relaxations with a learned potential, and not DFT (123 atoms): 33 s on one shared H100.", "rev-vdW-DF2 relaxation of a slab, 5 runs (100 to 123 atoms): 52 to 1,277 s each on 16 vCPUs (AMD EPYC, Intel Xeon).", "rev-vdW-DF2 single point on a slab, with a search for lower electronic states, 4 runs (100 to 123 atoms): 39 to 1,513 s each on 16 vCPUs (AMD EPYC, Intel Xeon).", "r²SCAN+rVV10 single point on a slab, with a search for lower electronic states, 2 runs (100 to 123 atoms): 264 to 877 s each on 16 vCPUs (AMD EPYC, Intel Xeon).", "optB88-vdW single point on a slab, with a search for lower electronic states, 2 runs (100 to 123 atoms): 194 to 225 s each on 16 vCPUs (Intel Xeon).", "RPBE single point on a slab, with a search for lower electronic states, 2 runs (100 to 123 atoms): 118 to 171 s each on 16 vCPUs (Intel Xeon).", "rev-vdW-DF2 force constants of an adsorbate by finite differences in the DFT code, 4 runs (123 atoms): 1,330 to 2,465 s each on 16 vCPUs (AMD EPYC, Intel Xeon)."]}